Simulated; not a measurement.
{"material": "amorphous Si₀.₅Ti₀.₅O₁.₇₁N₀.₁₉ on 4H-SiC", "family": "amorphous insulators on GaN and silicon carbide", "design": {"channel": "4H-SiC", "host": "Ti", "guest": "Si", "share": 0.5, "nitrogen": 0.1}, "what": "one cell of amorphous Si₀.₅Ti₀.₅O₁.₇₁N₀.₁₉", "formula": "Ti19N8O64Si19", "method": "Quenched from the melt with the learned potential PET-MAD, which also gave the vibrations, and relaxed with its cell in r²SCAN (our DFT code). The gap with vibrations is from one snapshot, so its difference from the gap at rest is noisy. A gap is at Γ. It passes over one filled level for every 20 anions, and up to as many empty ones that are spread over fewer than ten atoms. The optical permittivity is from r²SCAN in VASP.", "check_against_measurements": {"summary": "Barriers for holes were compared with 18 photoemission values from three groups, mostly of simple oxides on GaN. A change of insulator within one group's values was 0.63 eV off, against 1.03 eV for predicting no change, but among the metal oxides alone it was hardly better than predicting no change. Barriers for electrons failed the same check (1.6 eV off, no better than no change), and oxynitrides, the interface's own dipole and the other properties are unchecked.", "properties": {"barrier for holes": {"bar": "missed, with an error in a change of 0.63 eV, where 0.5 was allowed and predicting no change gives 1.03", "least_change_taken_as_resolved": "0.65 eV"}}, "failed": {"barrier for electrons": "an error in a change of 1.63 eV, against a bar of 0.50 and 1.60 for predicting no change"}}, "known_limit": "Against 12 measured cases on GaN and SiC, ten of this method's conduction edges were within about 0.8 eV, as often high as low. MgO's was about 3 eV too low, and that of an oxide of Al and Ti 1.5 eV too high. So a change in the barrier for electrons between insulators was no better than predicting none.", "caveats": ["By our own rule, a cell is partly crystallised if its cations' strongest Bragg peak is over half a perfect crystal's. Glassy ones have 0.15 to 0.4 of it, and some lie between.", "The hybrid's gaps of these glasses can miss those of real films by about 2 eV either way. Silica's is 9.9 eV against a measured 8.9 (Afanas'ev and Stesmans, 2000), and MgO's barriers on GaN are 2.3 eV for holes and 0.1 for electrons, against a measured 1.2 and 2.8 (Supardan and colleagues, 2019)."], "quench_ps": 14.1, "partly_crystallised": false, "density_g_cm3": 2.646, "optical_permittivity_zz": 3.359, "gap_ev": {"r2scan": 3.346, "hse06": 4.518, "dielectric_dependent_pbe0": 5.409, "dielectric_dependent_pbe0_with_vibrations": 5.785}, "cations": {"Si": {"anions_around": 4.0, "median_bond_angstrom": 1.623}, "Ti": {"anions_around": 5.0, "median_bond_angstrom": 1.893}}, "largest_force_left_ev_angstrom": 0.056, "structure_from_learned_potential": {"lattice_angstrom": [[11.847, 0.0, 0.0], [0.0, 11.847, 0.0], [0.0, 0.0, 11.847]], "sites_fractional": [["Ti", 0.4243, 0.8921, 0.8946], ["O", 0.4225, 0.1426, 0.6987], ["O", 0.5182, 0.8246, 0.547], ["Ti", 0.9793, 0.8701, 0.3967], ["Si", 0.1223, 0.2133, 0.8433], ["Ti", 0.7701, 0.7409, 0.7484], ["O", 0.767, 0.0495, 0.9143], ["Ti", 0.8817, 0.7235, 0.2124], ["Si", 0.4425, 0.5988, 0.2878], ["O", 0.2868, 0.2724, 0.0822], ["Si", 0.8085, 0.6584, 0.4905], ["O", 0.1973, 0.6982, 0.0281], ["O", 0.5332, 0.5956, 0.586], ["Si", 0.9823, 0.3207, 0.2701], ["Si", 0.4683, 0.238, 0.6067], ["Si", 0.4499, 0.5083, 0.6536], ["O", 0.1024, 0.7103, 0.6299], ["O", 0.9361, 0.0623, 0.0953], ["Si", 0.2358, 0.9797, 0.4499], ["O", 0.5695, 0.5463, 0.2599], ["O", 0.9783, 0.641, 0.1279], ["O", 0.8024, 0.1265, 0.4874], ["N", 0.7135, 0.6276, 0.8402], ["Ti", 0.2, 0.9891, 0.7192], ["O", 0.073, 0.9061, 0.7413], ["O", 0.0883, 0.9216, 0.0329], ["Si", 0.0166, 0.4351, 0.8561], ["O", 0.3272, 0.5254, 0.5968], ["O", 0.4687, 0.0904, 0.2056], ["O", 0.2306, 0.2913, 0.8729], ["O", 0.8031, 0.5609, 0.2133], ["O", 0.1087, 0.3048, 0.2202], ["N", 0.5255, 0.8854, 0.2353], ["O", 0.0179, 0.4552, 0.9892], ["Ti", 0.5996, 0.0415, 0.2565], ["Ti", 0.3799, 0.9529, 0.2048], ["O", 0.7952, 0.4907, 0.9974], ["O", 0.5942, 0.7423, 0.0166], ["O", 0.7176, 0.5823, 0.4188], ["O", 0.4583, 0.7102, 0.3648], ["Si", 0.2129, 0.2249, 0.1852], ["O", 0.6002, 0.9957, 0.4176], ["O", 0.1036, 0.5138, 0.7861], ["N", 0.9042, 0.7069, 0.3864], ["Ti", 0.3352, 0.7395, 0.0715], ["Ti", 0.0285, 0.58, 0.6689], ["O", 0.7307, 0.1299, 0.2779], ["O", 0.393, 0.6304, 0.1636], ["O", 0.303, 0.9435, 0.821], ["O", 0.2061, 0.1149, 0.4538], ["Si", 0.0702, 0.054, 0.0579], ["O", 0.9038, 0.3563, 0.165], ["O", 0.5777, 0.217, 0.8279], ["Si", 0.481, 0.1207, 0.8236], ["O", 0.6872, 0.4079, 0.8246], ["O", 0.7028, 0.0257, 0.6854], ["Ti", 0.4824, 0.8599, 0.3995], ["O", 0.2988, 0.2181, 0.2899], ["O", 0.022, 0.3031, 0.8203], ["N", 0.7269, 0.7271, 0.589], ["O", 0.6757, 0.9856, 0.1181], ["N", 0.3516, 0.9442, 0.3704], ["O", 0.0931, 0.5025, 0.5542], ["Si", 0.6924, 0.5962, 0.2854], ["N", 0.5446, 0.9932, 0.8464], ["O", 0.1242, 0.9145, 0.4052], ["O", 0.4837, 0.5416, 0.7903], ["O", 0.977, 0.4288, 0.3549], ["O", 0.1515, 0.5911, 0.3771], ["Si", 0.6869, 0.9897, 0.8167], ["Ti", 0.909, 0.4925, 0.0957], ["Ti", 0.8135, 0.985, 0.0461], ["Ti", 0.5535, 0.6654, 0.8647], ["O", 0.2526, 0.9479, 0.5833], ["O", 0.1518, 0.1341, 0.7367], ["Si", 0.2766, 0.2282, 0.4243], ["Ti", 0.0129, 0.5587, 0.4239], ["O", 0.0881, 0.1319, 0.9478], ["Si", 0.7751, 0.5021, 0.8633], ["O", 0.9005, 0.5784, 0.558], ["Si", 0.3369, 0.2702, 0.9564], ["O", 0.5668, 0.755, 0.742], ["O", 0.8145, 0.8311, 0.0929], ["O", 0.4099, 0.7361, 0.9093], ["Si", 0.842, 0.1144, 0.3559], ["O", 0.7023, 0.7327, 0.2513], ["O", 0.3665, 0.5099, 0.3591], ["Si", 0.0155, 0.8119, 0.6631], ["O", 0.3987, 0.9083, 0.0418], ["N", 0.4803, 0.3678, 0.6676], ["O", 0.5919, 0.1969, 0.5637], ["O", 0.9545, 0.8647, 0.5541], ["O", 0.0024, 0.8233, 0.2364], ["O", 0.2153, 0.347, 0.4504], ["O", 0.743, 0.8649, 0.83], ["Ti", 0.6725, 0.0731, 0.5413], ["O", 0.4342, 0.3628, 0.9355], ["O", 0.3928, 0.2301, 0.4946], ["O", 0.8978, 0.487, 0.7985], ["Ti", 0.5412, 0.3658, 0.8206], ["Ti", 0.2505, 0.4963, 0.4623], ["Si", 0.5829, 0.7217, 0.6048], ["O", 0.3888, 0.1458, 0.9233], ["O", 0.9393, 0.2061, 0.3293], ["O", 0.9269, 0.7309, 0.7367], ["Ti", 0.1193, 0.797, 0.1217], ["O", 0.1615, 0.0993, 0.1528], ["N", 0.2574, 0.8359, 0.1777], ["O", 0.8901, 0.9852, 0.3488], ["Ti", 0.6449, 0.8212, 0.1307]]}, "structure_after_r2scan": {"lattice_angstrom": [[11.744, -0.293, 0.098], [-0.293, 11.729, -0.104], [0.098, -0.104, 11.758]], "sites_fractional": [["Ti", 0.4166, 0.8856, 0.8903], ["O", 0.4058, 0.135, 0.7021], ["O", 0.5212, 0.8262, 0.5518], ["Ti", 0.9789, 0.871, 0.3988], ["Si", 0.1311, 0.2243, 0.8368], ["Ti", 0.7674, 0.7567, 0.7587], ["O", 0.7559, 0.0771, 0.9092], ["Ti", 0.8784, 0.7267, 0.2081], ["Si", 0.4354, 0.5889, 0.289], ["O", 0.2929, 0.2823, 0.0882], ["Si", 0.8081, 0.6605, 0.4955], ["O", 0.1941, 0.6931, 0.0237], ["O", 0.5306, 0.5974, 0.5886], ["Si", 0.9844, 0.3288, 0.27], ["Si", 0.4607, 0.2284, 0.6071], ["Si", 0.4484, 0.5022, 0.6539], ["O", 0.0979, 0.7233, 0.6295], ["O", 0.9304, 0.0453, 0.0673], ["Si", 0.2385, 0.9682, 0.4515], ["O", 0.5633, 0.5401, 0.2622], ["O", 0.9784, 0.643, 0.127], ["O", 0.7991, 0.1321, 0.4883], ["N", 0.7193, 0.6333, 0.8417], ["Ti", 0.2119, 0.0051, 0.7166], ["O", 0.0768, 0.9263, 0.7401], ["O", 0.1014, 0.9216, 0.0248], ["Si", 0.0269, 0.4464, 0.8566], ["O", 0.3231, 0.5162, 0.6037], ["O", 0.4789, 0.0871, 0.2056], ["O", 0.2411, 0.3034, 0.8768], ["O", 0.7967, 0.5588, 0.2118], ["O", 0.1142, 0.3223, 0.2224], ["N", 0.525, 0.8781, 0.2342], ["O", 0.0216, 0.4632, 0.9907], ["Ti", 0.6096, 0.0361, 0.2487], ["Ti", 0.386, 0.9476, 0.2058], ["O", 0.7946, 0.4853, 0.9916], ["O", 0.5856, 0.7184, 0.0241], ["O", 0.7155, 0.5791, 0.4239], ["O", 0.4527, 0.7035, 0.3673], ["Si", 0.2084, 0.2327, 0.1856], ["O", 0.6083, 0.9882, 0.4118], ["O", 0.1145, 0.5312, 0.7872], ["N", 0.9054, 0.71, 0.3882], ["Ti", 0.3324, 0.7294, 0.0737], ["Ti", 0.0295, 0.5873, 0.6729], ["O", 0.7408, 0.128, 0.2733], ["O", 0.3842, 0.6183, 0.166], ["O", 0.2983, 0.9472, 0.8269], ["O", 0.1978, 0.1, 0.4543], ["Si", 0.0691, 0.0527, 0.0427], ["O", 0.9046, 0.3548, 0.1642], ["O", 0.5754, 0.2156, 0.8151], ["Si", 0.4723, 0.1191, 0.824], ["O", 0.6971, 0.412, 0.8033], ["O", 0.7055, 0.0058, 0.6831], ["Ti", 0.4839, 0.8551, 0.4012], ["O", 0.2897, 0.2123, 0.2912], ["O", 0.0326, 0.3136, 0.8173], ["N", 0.73, 0.7331, 0.5946], ["O", 0.676, 0.973, 0.107], ["N", 0.3573, 0.9407, 0.3722], ["O", 0.0881, 0.5036, 0.5586], ["Si", 0.6885, 0.5916, 0.2905], ["N", 0.5365, 0.994, 0.8438], ["O", 0.1312, 0.8896, 0.4067], ["O", 0.485, 0.5358, 0.7908], ["O", 0.9727, 0.4394, 0.3542], ["O", 0.1588, 0.5942, 0.3855], ["Si", 0.6808, 0.9983, 0.8186], ["Ti", 0.9057, 0.4919, 0.0949], ["Ti", 0.8038, 0.9731, 0.0132], ["Ti", 0.5514, 0.6611, 0.8706], ["O", 0.2609, 0.9431, 0.585], ["O", 0.1646, 0.1516, 0.7245], ["Si", 0.2673, 0.2194, 0.4271], ["Ti", 0.0153, 0.5694, 0.4269], ["O", 0.0926, 0.1318, 0.9328], ["Si", 0.7817, 0.5079, 0.8579], ["O", 0.8997, 0.5859, 0.5631], ["Si", 0.3443, 0.2785, 0.9615], ["O", 0.5755, 0.7595, 0.75], ["O", 0.8072, 0.8158, 0.0873], ["O", 0.4074, 0.7274, 0.9042], ["Si", 0.847, 0.116, 0.3577], ["O", 0.7001, 0.7312, 0.2608], ["O", 0.3599, 0.4962, 0.3628], ["Si", 0.0153, 0.8268, 0.6649], ["O", 0.4007, 0.8986, 0.0411], ["N", 0.4795, 0.3622, 0.6643], ["O", 0.5824, 0.1782, 0.5689], ["O", 0.9533, 0.876, 0.5568], ["O", 0.9977, 0.8321, 0.2296], ["O", 0.204, 0.3349, 0.4598], ["O", 0.7417, 0.8804, 0.8639], ["Ti", 0.6714, 0.0634, 0.5416], ["O", 0.4516, 0.367, 0.941], ["O", 0.3857, 0.222, 0.4945], ["O", 0.9094, 0.4983, 0.7972], ["Ti", 0.5491, 0.3659, 0.8149], ["Ti", 0.244, 0.4876, 0.4698], ["Si", 0.5851, 0.7256, 0.6094], ["O", 0.3865, 0.1503, 0.9289], ["O", 0.9472, 0.2115, 0.3322], ["O", 0.923, 0.7518, 0.7459], ["Ti", 0.1171, 0.7962, 0.1159], ["O", 0.1437, 0.1119, 0.1459], ["N", 0.2555, 0.8277, 0.1801], ["O", 0.8945, 0.9885, 0.3535], ["Ti", 0.646, 0.8074, 0.1327]]}, "run_times": ["r²SCAN and HSE06 on the channel's crystal in our DFT code (8 atoms): 8 s on 16 vCPUs (Intel Xeon).", "melt, quench and vibrations of the glass with PET-MAD, 6 runs (110 atoms): 1,489 to 2,947 s each on 4 vCPUs (AMD EPYC).", "r²SCAN relaxation of the glass in our DFT code, 6 runs (110 atoms): 223 to 643 s each on 16 vCPUs (Intel Xeon).", "levels of the glass in our DFT code, once with HSE06 and twice with dielectric-dependent PBE0, 6 runs (110 atoms): 568 to 1,059 s each on 16 vCPUs (Intel Xeon).", "melt and quench of the insulator on the channel with PET-MAD, 10 runs (284 atoms): 925 to 2,142 s each on 16 vCPUs (AMD EPYC, Intel Xeon).", "r²SCAN relaxation of the stack in our DFT code, 10 runs (380 atoms): 222 to 560 s each on 16 vCPUs (Intel Xeon)."]}